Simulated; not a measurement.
{"formula": "Ni24Ir5", "space_group": "I-43m", "property": "magnetic ground state among collinear orders", "method": {"name": "r²SCAN", "program": "dft", "known_error": "On metals of V to Ni other than oxides and halides in our tests, it told rightly whether a magnet has a net moment or is an antiferromagnet in 82 of 96, made strong magnets' net moments 14% too large on average, and gave moments to 13 of 22 that have no magnetic order. Its competing phases and elements may have used any of our builds. Put on one zero, their energies agreed within 0.13 meV per atom in nine of ten, but about one magnetic run in fifty ended in another state."}, "notes": ["The moments are spins alone, and a site's is that within a sphere whose radius is about 0.4 of its atom's shortest bond.", "A label such as Ni1 counts that element's sites, in the structure's order.", "The values with spin–orbit coupling rest on a further run, with no atom moved and the spins started along c. All the others leave it out.", "Moments that are too large can reverse the polarisation's sign, as they do in iron.", "In our tests r²SCAN made most magnetic metals' net moments too large, a few by over half. A weak moment can be several times too large, and even a large one may not be real.", "The magnetic orders were compared without spin–orbit coupling, which is strong on Ir, and can change which is lowest."], "caution": "Some of these results are doubtful; see the notes after them.", "structure": {"cell": {"a": 8.684}, "sites": [["Ni", "24g", 0.0939, 0.0939, 0.2832], ["Ni", "24g", 0.1353, 0.1353, 0.5431], ["Ir", "2a", 0, 0, 0], ["Ir", "8c", 0.3163, 0.3163, 0.3163]], "relaxed_in": "r²SCAN", "starting_structure": "a calculated one from the Alexandria database"}, "values": {"magnetic_order": "ferromagnetic", "kind_of_order_is_decided_in_this_method": true, "net_moment_μB_per_formula_unit": 23.41, "magnetisation_T": 0.83, "site_moments_μB": {"Ni1": 0.85, "Ni2": 0.86, "Ir1": 0.9, "Ir2": 0.9}, "spin_polarisation_at_fermi_level_percent": -66, "with_spin_orbit": {"sizes_of_spin_moments_μB": {"Ni": 0.84, "Ir": 0.84}, "net_spin_moment_μB_per_formula_unit": 22.94}, "without_it_on_the_same_k_points": {"sizes_of_spin_moments_μB": {"Ni": 0.86, "Ir": 0.91}, "net_spin_moment_μB_per_formula_unit": 23.63}, "list_of_orders": [{"order": "parallel spins", "energy_meV_per_magnetic_atom": 0}, {"order": "spins opposed in none of the Ni1–Ni2 pairs at 2.31 Å and all at 2.50 Å (0.5 μB on Ir)", "energy_meV_per_magnetic_atom": 42}, {"order": "spins opposed in all of the Ni1–Ni2 pairs at 2.31 Å and all at 2.50 Å (0.5 μB on Ni and 0.1 μB on Ir)", "energy_meV_per_magnetic_atom": 79}, {"order": "no moments", "energy_meV_per_magnetic_atom": 91}]}, "ground_state": {"method": "r²SCAN", "program": "dft", "energy_above_hull_meV_per_atom": 77}, "notes_on_the_results": {"notes": ["By their coarse meshes of k-points, the list's energies can be several meV off.", "The polarisation is averaged over about 0.1 eV, and is negative since it favours the minority spin.", "This is the lowest state found from 14 collinear starts. The list's distances and energies, per Ni or Ir atom, are from rougher runs with fewer k-points, on the structure relaxed from parallel spins. With the two compared states relaxed and with the full k-points, the best other state lies 42 meV per Ni or Ir atom higher."]}}